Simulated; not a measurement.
{"formula": "CaSi2B2O8", "space_group": "Pnma", "property": "relaxed structure and ground state", "method": {"name": "RPBE", "program": "dft", "in_general": "The crystal is relaxed with density functional theory in a plane-wave PAW code, using RPBE, a GGA functional, with spin. DFT starts from a learned potential's guess (PET-MAD or PET-OMat) where that lies near the starting structure, and from the starting structure too where the guess goes far. A few collinear magnetic orders are tried wherever a moment survives, and the relaxation keeps the starting symmetry unless such an order lowers it. All this is at 0 K, for perfectly ordered crystals, without zero-point energy, spin–orbit coupling, a Hubbard U or long-range dispersion forces."}, "structure": {"cell": {"a": 8.254, "b": 7.879, "c": 8.945}, "sites": [["Ca", "4c", 0.1087, 0.25, 0.0761], ["Si", "8d", 0.0573, 0.0556, 0.6915], ["B", "8d", 0.237, 0.0795, 0.4167], ["O", "4c", 0.3099, 0.25, 0.4246], ["O", "4c", 0.492, 0.25, 0.833], ["O", "8d", 0.0969, 0.0761, 0.313], ["O", "8d", 0.131, 0.0399, 0.8626], ["O", "8d", 0.193, 0.0036, 0.5653]], "relaxed_in": "RPBE", "starting_structure": "a measured one from the Crystallography Open Database", "before_relaxation": {"space_group": "Pnma", "cell": {"a": 8.037, "b": 7.722, "c": 8.757}, "sites": [["Ca", "4c", 0.1145, 0.25, 0.0765], ["Si", "8d", 0.0533, 0.0557, 0.6925], ["B", "8d", 0.2411, 0.0794, 0.4192], ["O", "4c", 0.3162, 0.25, 0.4282], ["O", "4c", 0.4863, 0.25, 0.836], ["O", "8d", 0.1004, 0.0782, 0.3135], ["O", "8d", 0.1263, 0.0423, 0.865], ["O", "8d", 0.1929, 0.0032, 0.568]]}}, "values": {"volume_Å3_per_atom": 11.19, "density_g_per_cm3": 2.81, "formation_energy_eV_per_atom": -2.587, "band_gap_eV": 5.72, "least_direct_gap_eV": 5.72, "magnetic_order": "none"}, "measured": ["Measured at 298 K: a = 8.037 Å, b = 7.722 Å and c = 8.757 Å (Sugiyama and Takéuchi, Zeitschrift für Kristallographie 173, 293, 1985; COD 9011472). The relaxed volume is 7.0% larger. In the measured cell, the relaxed fractional coordinates put every atom within 0.06 Å of its measured place."], "notes_on_the_results": {"notes": ["Relaxed CaSi₂B₂O₈: space group Pnma, 52 atoms in the primitive cell, 11.19 Å³ per atom, 2.81 g/cm³", "Neighbours: Ca has 7 O at 2.47 to 2.58 Å [2 more O at 3.07 Å]. Si has 4 O (3 at 1.64 and 1 at 1.65 Å) [SiO₄ tetrahedron, angles 105 to 112°]. B has 4 O at 1.47 to 1.52 Å. O1 has 2 B at 1.47 Å (131° apart) and 1 Ca at 2.47 Å. O2 has 2 Si at 1.64 Å (138° apart). O3, O4 and O5 have 1 B at 1.48 to 1.52 Å, 1 Si at 1.64 to 1.65 Å (B–O–Si 127 to 132°) and 1 Ca at 2.52 to 2.58 Å. The shortest Si–Si distance is 3.06 Å and Ca–Si 3.46 Å.", "Formation energy: −2.587 eV per atom, from fcc Ca (space group Fm-3m), Si (space group Fd-3m), α-rhombohedral B (space group R-3m) and O₂ molecules.", "Magnetism: no moments survive from a start with parallel spins.", "Band gap (RPBE): 5.72 eV, direct, at Γ."]}, "run_times": {"this_calculation": ["The learned potential PET-MAD, first guess at the structure, which DFT may not use (52 atoms): 14 s on 4 vCPUs (Intel Xeon).", "RPBE single point, 2 runs (52 atoms): 9 s (3×3×3 k-mesh, spin-polarised) and 16 s (72 k-points) on 16 vCPUs (AMD EPYC).", "RPBE relaxation (52 atoms, 3×3×3 k-mesh, 7 steps): 13 s on 16 vCPUs (AMD EPYC).", "RPBE single point with band energies (52 atoms, 3×3×3 k-mesh, bands at 42 k-points): 14 s on 16 vCPUs (AMD EPYC).", "RPBE single point with band energies (52 atoms, 3×3×3 k-mesh, bands at 4 k-points): 16 s on 4 vCPUs (AMD EPYC).", "Together these used 16 vCPU-minutes."]}}